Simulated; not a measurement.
{"formula": "Rb2SiBr6", "space_group": "Fm-3m", "property": "electric field gradients and quadrupole couplings", "method": {"name": "r²SCAN+rVV10", "program": "dft", "known_error": "In our tests on 74 crystals, 83 quadrupole couplings of various elements lay typically 10% from the measured ones, and within 25% four times in five, though small ones can be far off."}, "notes": ["The gradients are for atoms at rest. Vzz is the tensor's principal value of largest size. A coupling is the size of eQVzz/h, for the isotope's tabulated quadrupole moment Q (Stone, IAEA, INDC(NDS)-0833, 2021).", "The remaining notes are on the crystal's structure and ground state.", "The gap of a halide in r²SCAN+rVV10 is typically 25 to 35% too narrow, by our tests."], "values": {"sites": {"Rb": {"Vzz_1e21_V_per_m2": 0.0}, "Si": {"Vzz_1e21_V_per_m2": 0.0}, "Br": {"Vzz_1e21_V_per_m2": 41.0, "asymmetry": 0.0, "Vzz_axis": "along ⟨100⟩ (towards a neighbouring Si)", "isotope": "79Br", "quadrupole_coupling_size_MHz": 306, "highest_NQR_line_MHz": 153}}}, "structure": {"cell": {"a": 10.298}, "sites": [["Rb", "8c", 0.25, 0.25, 0.25], ["Si", "4a", 0, 0, 0], ["Br", "24e", 0.2344, 0, 0]], "relaxed_in": "r²SCAN+rVV10", "starting_structure": "a calculated one from the Alexandria database"}, "ground_state": {"method": "r²SCAN+rVV10", "program": "dft", "energy_above_hull_meV_per_atom": 26, "magnetic_order": "none"}, "notes_on_the_results": {"notes": ["Among the atoms of Br, Vzz lies along 3 different directions.", "By Löwdin's projections, Br's p orbital along the axis of Vzz holds 1.53 electrons, and the two across it 1.94 each on average. These counts move charge from anions to cations, so they compare only between sites with like neighbours, and to about 0.03 electron. In our tests such counts followed large changes of a gradient, but not always those of about 10%."]}, "run_times": {"this_property": ["r²SCAN+rVV10 single point with electric field gradients (9 atoms, 5×5×5 k-mesh): 11 s on 4 vCPUs (Intel Xeon).", "r²SCAN+rVV10 single point (9 atoms, 5×5×5 k-mesh): 11 s on 4 vCPUs (Intel Xeon).", "Together these used 88 vCPU-seconds."]}}